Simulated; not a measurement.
{"formula": "Tb3Fe5O12", "space_group": "Ia-3d", "property": "the elastic constants, and the bulk, shear and Young's moduli", "method": {"name": "small strains, starting from the crystal as relaxed in vdW-DF-cx", "program": "VASP 6.6.1", "run_in": "vdW-DF-cx", "as_run": ["VASP strained the relaxed crystal, in vdW-DF-cx."], "in_general": "The cell is strained slightly along each independent direction, its atoms are relaxed, and the elastic constants are read from the stresses, in the ground state's own method and magnetic order. The moduli are Hill's means for a dense polycrystal at 0 K. They say how a perfect crystal gives at first, and nothing of when it yields or breaks. Our DFT code, VASP or ABINIT gives the forces and stresses, and our own scripts fit the constants to them. Outside our DFT code they also relax the atoms, and they correct VASP's stress for its cutoff.", "caveats": ["Our PAW files hold the 4f electrons of Tb in the core, as those of a trivalent ion, so its 4f moments and levels are left out unless a method treats that shell by name."]}, "notes": ["VASP strained the relaxed crystal, in vdW-DF-cx."], "structure": {"cell": {"a": 12.308}, "sites": [["Tb", "24c", 0.125, 0, 0.25], ["Fe", "16a", 0, 0, 0], ["Fe", "24d", 0.375, 0, 0.25], ["O", "96h", 0.028, 0.0571, 0.6498]], "relaxed_in": "vdW-DF-cx", "starting_structure": "a measured one from the Crystallography Open Database"}, "values": {"bulk_modulus_in_GPa": null, "shear_modulus_in_GPa": null, "Young's_modulus_in_GPa": null}, "notes_on_the_results": {"notes": ["Stiffness: no result. A strained cell's calculation didn't finish."]}, "run_times": {"this_calculation": ["The learned potential PET-OMat, finite-difference Hessian to precondition DFT's relaxation, 2 runs (80 atoms): 23 to 24 s each on 4 vCPUs (AMD EPYC).", "VASP, vdW-DF-cx relaxation in a fixed cell for the elastic constants (80 atoms, 4×4×4 k-mesh, spin-polarised, 4 steps): 5.1 h on 32 vCPUs (AMD EPYC).", "VASP, vdW-DF-cx relaxation in a fixed cell for the elastic constants, unfinished (80 atoms, 4×4×4 k-mesh, spin-polarised): 10 h on 32 vCPUs (AMD EPYC).", "Together these used 484 vCPU-hours."]}}